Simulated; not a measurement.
{"formula": "Y4Ga2O9", "space_group": "P2_1/c", "property": "band gap", "method": {"name": "HSE06, without phonons or spin–orbit coupling, but for the values that name the coupling", "program": "dft"}, "structure": {"cell": {"a": 7.359, "b": 10.535, "c": 11.307, "beta": 107.87}, "sites": [["Y", "4e", 0.0841, 0.115, 0.4095], ["Y", "4e", 0.236, 0.6183, 0.7201], ["Y", "4e", 0.2741, 0.1001, 0.7995], ["Y", "4e", 0.4079, 0.6309, 0.058], ["Ga", "4e", 0.0851, 0.6729, 0.3914], ["Ga", "4e", 0.4463, 0.1678, 0.1209], ["O", "4e", 0.0251, 0.5149, 0.3266], ["O", "4e", 0.0351, 0.2345, 0.7478], ["O", "4e", 0.1179, 0.7393, 0.5455], ["O", "4e", 0.1882, 0.0058, 0.6052], ["O", "4e", 0.3136, 0.2356, 0.9719], ["O", "4e", 0.3213, 0.7315, 0.387], ["O", "4e", 0.3342, 0.0009, 0.3915], ["O", "4e", 0.4333, -0.0018, 0.141], ["O", "4e", 0.4783, 0.2467, 0.7688]], "relaxed_in": "r²SCAN", "starting_structure": "a calculated one from the Materials Project"}, "values": {"band_gap_eV": 5.34, "gap_type": "direct", "valence_top_at": "Γ", "conduction_bottom_at": "Γ", "least_direct_gap_eV": 5.34, "band_gap_with_spin_orbit_eV": 5.34}, "ground_state": {"method": "r²SCAN", "program": "dft", "energy_above_hull_meV_per_atom": 29, "band_gap_eV": 4.28, "magnetic_order": "none"}, "notes_on_the_results": {"notes": ["Spin–orbit coupling doesn't change the gap in r²SCAN on this structure, and so is taken not to change HSE06's."], "on_the_method": {"known_error": "In our tests on crystals other than halides to which it gave 4 to 6 eV, HSE06 missed 14 measured band gaps by 0.4 eV on average, nearly always too narrow, and 28 edges of absorption by as much, either way."}}, "run_times": {"this_property": ["HSE06 single point with band energies (60 atoms, 6 k-points, bands at 6 k-points): 58 s on 32 vCPUs (AMD EPYC).", "r²SCAN+SOC single point with band energies (60 atoms, 12 k-points, with a search for the band edges over many further k-points): 93 s on 16 vCPUs (AMD EPYC).", "Together these used 56 vCPU-minutes.", "Of these, the runs added for a study of the band edges with spin–orbit coupling (methods run: r²SCAN+SOC) used 25 vCPU-minutes.", "A calculation may also rest on runs that weren't added for it."]}}